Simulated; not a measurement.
{"formula": "BaAgAuGeS4", "space_group": "C2", "property": "band gap under pressure", "method": {"name": "r²SCAN+rVV10, from cells of slightly less and more volume with the shape and atoms relaxed, at 0 K", "program": "dft", "known_error": "In our tests of r²SCAN on nine mostly stiff crystals without moments, the gap's dE/d ln V was on average 1.0 eV from the measured one and its dE/dP 7 meV per GPa, though a soft crystal's error per GPa can be many times that."}, "notes": ["The slopes leave out spin–orbit coupling, which can change them.", "The remaining notes are on the crystal's structure and ground state.", "r²SCAN+rVV10 puts Cu's and Ag's filled d levels too high, so such a compound's gap is typically 0.6 to 1.1 eV too narrow, and can close."], "structure": {"cell": {"a": 9.522, "b": 8.074, "c": 6.59, "beta": 130.75}, "sites": [["Ag", "2a", 0, 0, 0], ["Ba", "2b", 0, 0.3073, 0.5], ["Au", "2a", 0, 0.6407, 0], ["Ge", "2b", 0, 0.8124, 0.5], ["S", "4c", 0.1765, 0.6514, 0.8682], ["S", "4c", 0.1816, 0.9718, 0.486]], "relaxed_in": "r²SCAN+rVV10", "starting_structure": "a calculated one from the Open Quantum Materials Database"}, "values": {"gap_slope_with_pressure_meV_per_GPa": null, "gap_slope_with_log_volume_eV": null, "least_direct_gap_slope_with_log_volume_eV": 3.84, "hydrostatic_bulk_modulus_GPa": 38.2}, "ground_state": {"method": "r²SCAN+rVV10", "program": "dft", "energy_above_hull_meV_per_atom": 10, "band_gap_eV": 0.9, "band_gap_with_spin_orbit_eV": 0.89, "magnetic_order": "none"}, "notes_on_the_results": {"notes": ["With 2% less and more volume (steps of 0.02 in ln V), and the shape and atoms relaxed, the pressure changes by +0.81 and −0.72 GPa, which is a bulk modulus of 38.2 GPa. Each 1% of volume changes a by 0.28%, b by 0.40% and c by 0.03%, and the angles too.", "The r²SCAN+rVV10 gap changes by −76 meV when squeezed and by +63 meV when stretched. Those make no single slope, as the bottom of the conduction bands moves to another k-point when stretched. The squeezed side alone gives a dE/d ln V of 3.80 eV and the stretched side 3.14, and neither counts as a result.", "The least direct gap changes by −76 meV when squeezed and by +78 meV when stretched, so its dE/d ln V is 3.84 eV and its dE/dP is −100.5 meV per GPa."]}, "run_times": {"this_property": ["r²SCAN+rVV10 relaxation in a fixed cell, 7 runs (8 atoms, 6×6×6 k-mesh): from 14 s (2 steps) to 33 s (5 steps) on 16 vCPUs (AMD EPYC), summing to 2.6 min.", "r²SCAN+rVV10 single point with band energies, 3 runs (8 atoms, 5×5×5 k-mesh, bands at 59 k-points): 9 to 11 s each on 16 vCPUs (AMD EPYC), summing to 31 s.", "Together these used 51 vCPU-minutes."]}}